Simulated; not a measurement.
{"formula": "ZrNb5C4", "space_group": "C2/m", "property": "orbital make-up of the electronic states", "method": {"name": "r²SCAN, with Löwdin's projections of the states", "program": "our DFT code", "known_error": "In our tests on 61 crystals, our DFT code and VASP agreed within 0.05 eV on a centre and 1 point on a share nine times in ten, but another choice of orbitals often changes a share by 10 to 60% of itself, and typically moves a centre by 0.1 eV, or by 0.3 for an early metal's d and 0.7 for a metal's p."}, "notes": ["Our DFT code projects the states on free atoms' orbitals, made orthogonal by Löwdin's method, and our own script averages over energy, so counts and shares are approximate.", "A shell's centre is the mean energy of the middle 80% of its filled states, over all its element's atoms, and its marks are the means around their 10% and 90% points. Its count includes its share of the bonds, so a formally empty shell has one too.", "Energies are from the Fermi level, and states are counted down to −17 eV. A shell may have gaps between its marks, so its centre is a mean and needn't be a level. Weight in a distant band can pull a mark far out, and the centre too.", "Densities of states are of both spins, and are converged to about 5%, except beside narrow peaks and in dips. Those at the Fermi level are averaged over about 0.1 eV, so beside a steep edge they take in its tail.", "The rest of the states lies in shells that aren't named, such as most elements' outer s, or in no orbital, as between the atoms. Most metals' empty p shells aren't projected on, so their neighbours' counts and shares take in part of that weight."], "values": {"filled_shells": {"Zr 4d": {"electrons_per_atom": 2.9, "centre_eV": null, "lower_mark_eV": null, "upper_mark_eV": -1.2}, "Nb 4d": {"electrons_per_atom": 4.0, "centre_eV": -2.82, "lower_mark_eV": null, "upper_mark_eV": -0.5}, "C 2p": {"electrons_per_atom": 3.2, "centre_eV": -4.03, "lower_mark_eV": -5.5, "upper_mark_eV": -2.1}}, "states_at_the_fermi_level_per_eV_per_atom": 0.4, "mean_states_per_eV_per_atom_in_ranges_from_the_fermi_level": {"−1.5 to 0 eV": 0.52, "−0.3 to 0 eV": 0.47, "0 to 0.3 eV": 0.3, "0 to 1.5 eV": 0.42}, "shares_at_the_fermi_level_percent": {"Nb 4d": 81, "C 2p": 9, "Zr 4d": 6, "the rest": 4}, "states_at_the_fermi_level_per_eV_per_atom_of_its_element": {"Zr 4d": 0.23, "Nb 4d": 0.64, "C 2p": 0.089}}, "structure": {"cell": {"a": 13.815, "b": 3.164, "c": 6.38, "beta": 104.6}, "sites": [["Zr", "2a", 0, 0, 0], ["Nb", "2c", 0, 0, 0.5], ["Nb", "4i", 0.331, 0, 0.6744], ["Nb", "4i", 0.3352, 0, 0.1533], ["C", "4i", 0.1707, 0, 0.089], ["C", "4i", 0.4946, 0, 0.7364]], "relaxed_in": "r²SCAN", "starting_structure": "a calculated one from the Alexandria database"}, "ground_state": {"method": "r²SCAN", "program": "our DFT code", "energy_above_hull_meV_per_atom": 86, "magnetic_order": "none"}, "notes_on_the_results": {"notes": ["Part of Zr 4d lies far down, among the s bands, which pull its lower mark down to −10.2 eV, and can pull its centre too, which comes out at −4.04 eV, so neither is given as a value.", "Part of Nb 4d lies far down, among the s bands, which pull its lower mark down to −7.4 eV, so that isn't given as a value.", "Within 1.5 eV of the Fermi level the density of states, per eV and atom and averaged over about 0.1 eV, is highest (0.65) at the lower end of that range. Within 1.5 eV of the Fermi level it is lowest (0.29) at +0.15 eV."]}, "run_times": {"this_property": ["Our DFT code, r²SCAN single point with density of states (10 atoms, 864 k-points, 4,851-point k-mesh for the density of states): 59 s on 16 vCPUs (AMD EPYC)."]}}